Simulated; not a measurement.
{"formula": "Ba2LaZnSe5", "space_group": "Cmc2_1", "property": "refractive index and optical absorption", "method": {"name": "r²SCAN+rVV10 by independent particles, moved to HSE06's gap, without excitons, local fields, phonons or spin–orbit coupling", "program": "dft", "known_error": "We have no test on magnets, and in our tests on 54 other crystals with direct gaps over 1.2 eV, it missed the refractive index measured below the gap by 3% on average."}, "notes": ["In a magnet one shift for all transitions is crude, and those within an ion's own shell, which colour many such crystals, are missing. r²SCAN+rVV10 misplaces the f levels of La, so the transitions from or to them are unreliable.", "The onsets share the error of HSE06's gap. We have no test on such magnets, and in our tests on 44 magnetic insulators of 3d metals HSE06 missed the measured gap by 0.7 eV on average.", "The remaining notes are on the crystal's structure and ground state.", "Where the moments lie on non-metals, the gap in r²SCAN+rVV10 can be far narrower than a hybrid functional's.", "r²SCAN+rVV10 can choose the wrong magnetic order, or give one to a crystal that really has none."], "caution": "Some of these results are doubtful; see the notes after them.", "structure": {"cell": {"a": 4.4, "b": 17.958, "c": 13.562}, "sites": [["Ba", "4a", 0, 0.1124, 0], ["Ba", "4a", 0, 0.1358, 0.3352], ["La", "4a", 0, 0.176, 0.6628], ["Zn", "4a", 0, 0.4659, 0.2734], ["Se", "4a", 0, 0.0107, 0.6883], ["Se", "4a", 0, 0.3175, 0.0094], ["Se", "4a", 0, 0.3292, 0.32], ["Se", "4a", 0, 0.336, 0.6626], ["Se", "4a", 0, 0.4797, 0.9392]], "relaxed_in": "r²SCAN+rVV10", "starting_structure": "a calculated one from the Alexandria database"}, "values": {"refractive_index_at_long_wavelengths": 2.71, "electronic_permittivity": 7.41, "refractive_index_at_589_nm": 2.76, "refractive_index_at_589_nm_by_polarisation": {"along a": 2.41, "along b": 3.47, "along c": 2.4}, "birefringence_at_long_wavelengths": 0.469, "birefringence_at_589_nm": 1.07, "abbe_number": null, "onset_of_direct_absorption_at_1_per_μm_eV": 1.08, "onset_above_band_gap_eV": 0.16, "onset_of_direct_absorption_at_10_per_μm_eV": 1.59, "direct_absorption_at_589_nm_per_μm": 18, "efficiency_of_an_ideal_solar_cell_0.5_μm_thick_by_direct_absorption_percent": 26.3}, "ground_state": {"method": "r²SCAN+rVV10", "program": "dft", "energy_above_hull_meV_per_atom": 102, "magnetic_order": "antiferromagnetic", "kind_of_order_is_decided_in_this_method": false}, "notes_on_the_results": {"notes": ["Every transition is moved up by 0.45 eV, which makes the least direct gap 0.98 eV, as in HSE06. The band gap in HSE06 is 0.92 eV, and without phonons nothing is absorbed between the two.", "The transition across r²SCAN+rVV10's least direct gap is forbidden or nearly so: its Kane energy 2|p|²/m is under 0.01 eV. The first transition at that point whose mean Kane energy is 1 eV or more lies 2.17 eV higher.", "The polarisations' onsets lie close together: their spread, from where one reaches 1 per μm to where all do, is 0.02 eV.", "Up to 8 eV, the mean ε₂, smoothed by 0.1 eV, has peaks of 3.8 at 1.7 eV, 4.1 at 2.1 eV and 8.9 at 6.8 eV.", "Light of 589 nm lies above the direct gap, so the index there is the real part of a complex one, which we haven't tested and which can change fast with the wavelength. The mean index doesn't rise from 656 nm to 486, where it is 2.63 and 2.38, so it has no Abbe number.", "The mean indices, the absorption, its onsets and the efficiency are from n and k averaged over the three principal polarisations, whose permittivities are the eigenvalues of the complex tensor. The electronic permittivity is the mean of those eigenvalues in the static limit, and so needn't be the mean index squared. At 589 nm the three polarisations have indices of 2.40, 2.41 and 3.47, and coefficients 4πk/λ of 11, 2.6 and 39 per μm. Where the polarisations differ much, a real film or powder can be far from their mean, depending on its grains' size and orientation.", "Sunlight (AM1.5G) offers 52.0 mA/cm² above the band gap of 0.92 eV, of which a film 500 nm thick on a mirror, with no reflection at its front, absorbs 45.3 by direct transitions. With only the radiative loss of a perfect absorber with that gap, a film's efficiency would be 26.3%.", "The order of its spins splits polarisations that the given structure makes alike, so the spread of the onsets is unsure, and the birefringence may owe something to that order.", "The remaining notes are on the crystal's structure and ground state.", "The magnetic order is undecided, since the lowest states are too close to rank with confidence.", "The gap depends on the order: in r²SCAN+rVV10 and on the same k-points, another state, with a net moment of 1.0 μB per formula unit, has a gap that is 0.22 eV narrower."]}, "run_times": {"this_property": ["HSE06 single point with band energies (36 atoms, 4 k-points, bands at 5 k-points, spin-polarised): 88 s on 32 vCPUs (AMD EPYC).", "r²SCAN+rVV10 single point with independent-particle optics (36 atoms, 48 k-points, 24-point k-mesh for the optics, 521 bands, k·p interpolation between the k-points, spin-polarised): 6.7 min on 16 vCPUs (AMD EPYC).", "r²SCAN+rVV10 single point with independent-particle optics (36 atoms, 48 k-points, 1 k-point for the optics, 144 empty bands, spin-polarised): 3.6 min on 16 vCPUs (AMD EPYC).", "Together these used 3.5 vCPU-hours."]}}